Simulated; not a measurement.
{"formula": "KNpH2F8", "space_group": "P-1", "property": "magnetic ground state among collinear orders", "method": {"name": "r²SCAN+rVV10", "program": "dft", "known_error": "On compounds of Ce, Yb and the actinides in our tests, it told rightly whether a magnet has a net moment or is an antiferromagnet in 29 of 41, and gave moments to 30 of 43 that have no magnetic order."}, "notes": ["The moments are spins alone, and a site's is that within a sphere whose radius is about 0.4 of its atom's shortest bond.", "A label such as F1 counts that element's sites, in the structure's order.", "The values with spin–orbit coupling rest on a further run, with no atom moved and the spins started along c. All the others leave it out. A small change in an actinide's spin doesn't show that the coupling matters little.", "A partly filled 5f shell has several states in r²SCAN, and a calculation can end in one that is up to 0.1 eV per atom above the lowest, with another gap and another ranking of the magnetic orders.", "The moments on neptunium are the spins alone, without the orbital moment, which opposes the spin and is usually as large or larger. The real moments on neptunium, and their order, may be quite different, or they may vanish.", "r²SCAN puts the filled 5f levels of neptunium too high and the empty ones too low, so the real gap may be much wider than r²SCAN's, as it was by 1.5 to 2 eV in our tests of three dioxides.", "With spin–orbit coupling a gap in r²SCAN+rVV10 is usually too narrow, so it needn't be nearer the real one than the gap without."], "caution": "Some of these results are doubtful; see the notes after them.", "structure": {"cell": {"a": 4.588, "b": 4.82, "c": 8.026, "alpha": 91.04, "beta": 96.57, "gamma": 108.43}, "sites": [["K", "1a", 0, 0, 0], ["Np", "1b", 0, 0, 0.5], ["H", "2i", 0.3376, 0.5469, 0.8257], ["F", "2i", 0.1987, 0.2341, 0.3101], ["F", "2i", 0.2615, 0.2688, 0.719], ["F", "2i", 0.2774, 0.7443, 0.4934], ["F", "2i", 0.3607, 0.6978, 0.9115]], "relaxed_in": "r²SCAN+rVV10", "starting_structure": "a calculated one from the Alexandria database"}, "values": {"magnetic_order": "ferromagnetic", "kind_of_order_is_decided_in_this_method": false, "net_moment_μB_per_formula_unit": 2.0, "magnetisation_T": 0.14, "site_moments_μB": {"Np": 1.75, "F1": -0.04, "F3": -0.03}, "with_spin_orbit": {"sizes_of_spin_moments_μB": {"Np": 1.64}, "net_spin_moment_μB_per_formula_unit": 1.9}, "without_it_on_the_same_k_points": {"sizes_of_spin_moments_μB": {"Np": 1.75}, "net_spin_moment_μB_per_formula_unit": 2.0}, "list_of_orders": [{"order": "spins opposed in none of the Np–Np pairs at 4.59 Å, none at 4.82 Å and all at 8.03 Å", "energy_meV_per_magnetic_atom": -0.4}, {"order": "spins opposed in none of the Np–Np pairs at 4.59 Å, all at 4.82 Å and none at 8.03 Å", "energy_meV_per_magnetic_atom": -0.3}, {"order": "spins opposed in none of the Np–Np pairs at 4.59 Å, all at 4.82 Å and all at 8.03 Å", "energy_meV_per_magnetic_atom": -0.3}, {"order": "spins opposed in all of the Np–Np pairs at 4.59 Å, none at 4.82 Å and none at 8.03 Å", "energy_meV_per_magnetic_atom": -0.2}, {"order": "parallel spins", "energy_meV_per_magnetic_atom": 0}]}, "ground_state": {"method": "r²SCAN+rVV10", "program": "dft", "energy_above_hull_meV_per_atom": 29}, "notes_on_the_results": {"notes": ["By their coarse meshes of k-points, the list's energies can be several meV off.", "The lowest orders that were compared lie within 1 meV per magnetic atom of each other, so in this method the crystal would order only below about 10 K, if at all, unless other pairs of spins couple more strongly.", "The magnetic order is undecided, since the lowest states are too close to rank with confidence. One of them has opposed spins and no net moment, and the values are for another.", "This is the lowest state found from nine collinear starts. The list's distances and energies, per Np, are from rougher runs with fewer k-points, on the structure relaxed from parallel spins. With the full k-points, and relaxed only where that promised a gain, the best other state lies within 0.1 meV per Np of it. The list leaves out further states, from −0.2 up."]}}